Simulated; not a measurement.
{"formula": "Bi2MnTe4", "space_group": "R-3m", "property": "relaxed structure and ground state", "method": {"name": "rVV10", "program": "VASP 6.6.1", "in_general": "The crystal is relaxed with density functional theory in VASP, a plane-wave PAW code, using rVV10, a nonlocal van der Waals functional, with spin. DFT starts from a learned potential's guess (PET-MAD or PET-OMat) where that lies near the starting structure, and from the starting structure too where the guess goes far. A few collinear magnetic orders are tried wherever a moment survives, and the relaxation keeps the starting symmetry unless such an order lowers it. All this is at 0 K, for perfectly ordered crystals, without zero-point energy, spin–orbit coupling or a Hubbard U. VASP gives the energies, forces and stresses, and our own optimiser moves the atoms and the cell, with the stress corrected for the finite cutoff.", "caveats": ["Spin–orbit coupling, which is left out, may narrow or close this gap. In our tests on 266 insulators with bismuth, pooled over methods from PBE and r²SCAN to hybrids and G₀W₀, it took 0.45 eV off the gap in the median, and up to 1.7.", "This functional's exchange is a GGA's, which makes a magnetic insulator's gap far too narrow, or closes it. In our test rev-vdW-DF2 gave NiCl₂ 1.0 eV, where HSE06 gave 4.2."]}, "notes": ["This functional's exchange is a GGA's, which makes a magnetic insulator's gap far too narrow, or closes it. In our test rev-vdW-DF2 gave NiCl₂ 1.0 eV, where HSE06 gave 4.2."], "caution": "Some of these results are doubtful; see the notes after them.", "structure": {"cell": {"a": 4.393, "c": 41.462}, "sites": [["Bi", "6c", 0, 0, 0.4228], ["Mn", "3a", 0, 0, 0], ["Te", "6c", 0, 0, 0.1322], ["Te", "6c", 0, 0, 0.2968]], "relaxed_in": "rVV10", "starting_structure": "a measured one from the Crystallography Open Database", "before_relaxation": {"space_group": "R-3m", "cell": {"a": 4.334, "c": 40.91}, "sites": [["Bi", "6c", 0, 0, 0.4249], ["Mn", "3a", 0, 0, 0], ["Te", "6c", 0, 0, 0.1333], ["Te", "6c", 0, 0, 0.2944]]}}, "values": {"volume_Å3_per_atom": 32.99, "density_g_per_cm3": 7.07, "formation_energy_eV_per_atom": -0.143, "band_gap_eV": 0.49, "least_direct_gap_eV": 0.49, "magnetic_order": "antiferromagnetic", "net_spin_moment_μB_per_formula_unit": 0.0, "largest_atomic_spin_moment_μB": 4.23}, "measured": ["Measured at an unlisted temperature: a = 4.334 Å and c = 40.910 Å (Lee et al., CrystEngComm, 2013; COD 7210230). The relaxed volume is 4.1% larger. In the measured cell, the relaxed fractional coordinates put every atom within 0.10 Å of its measured place."], "notes_on_the_results": {"notes": ["Relaxed Bi₂MnTe₄: space group R-3m, 7 atoms in the primitive cell, 32.99 Å³ per atom, 7.07 g/cm³", "Neighbours: Bi has 6 Te (3 at 3.09 and 3 at 3.35 Å) [BiTe₆ octahedron, angles 82 to 94°]. Mn has 6 Te at 2.95 Å [MnTe₆ octahedron, angles 84 to 96°]. Te1 has 3 Bi at 3.09 Å. Te2 has 3 Mn at 2.95 Å and 3 Bi at 3.35 Å.", "The strongest bonds, judged by their lengths, form layers, and the shortest contact between those is Te–Te at 3.82 Å.", "DFT ends in this structure both from the starting structure and from a learned potential's guess.", "Formation energy: −0.143 eV per atom, from rhombohedral Bi (space group R-3m), antiferromagnetic γ-Mn (space group I4/mmm, not its usual form) and trigonal Te (space group P3_121).", "Magnetism: antiferromagnetic, with no net moment. Spins are opposed in 2/3 of the Mn–Mn pairs at 4.39 Å. The spins form alternating (101) layers, 3.8 Å apart. The moments within atomic spheres, whose radii are about 0.4 of each atom's shortest bond and so grow with it, are Bi ±0.03, Mn ±4.23 μB.", "This is the lowest state found from four collinear starts. On the structure relaxed from parallel spins, rougher runs with fewer k-points give the states these energies in meV per Mn, by the share of Mn–Mn pairs that are opposed: this order (2/3 at 4.39 Å and 1/3 at 14.14 Å), −19.7; 2/3 at 4.39 Å and 2/3 at 14.14 Å, −18.8; none at 4.39 Å and all at 14.14 Å, −2.8; parallel, 0. With each relaxed and with the full k-points, this state lies 21 meV per Mn below parallel spins.", "By our own fit to the orders' energies, the Mn–Mn pairs at 4.39 Å favour opposed spins, yet this order has 1/3 of them parallel. So a non-collinear order, which this search leaves out, may be lower.", "This order strains the crystal by up to 0.3% and shifts atoms by up to 0.01 Å, which is averaged out in the structure above. Before that averaging, Mn has 6 Te (4 at 2.94 and 2 at 2.97 Å).", "Band gap (rVV10): 0.49 eV, direct. That is in the zone of the magnetic cell, which is twice as large as the crystal's primitive cell and folds its bands. Spin–orbit coupling, which is left out, may narrow or close this gap. In our tests on 266 insulators with bismuth, pooled over methods from PBE and r²SCAN to hybrids and G₀W₀, it took 0.45 eV off the gap in the median, and up to 1.7."], "on_the_method": {"caveats": ["By our own fit to the orders' energies, the Mn–Mn pairs at 4.39 Å favour opposed spins, yet this order has 1/3 of them parallel. So a non-collinear order, which this search leaves out, may be lower."]}}, "run_times": {"this_calculation": ["VASP, rVV10 single point, 12 runs (spin-polarised): from 39 s (7 atoms, 49 k-points, light settings) to 5.4 min (14 atoms, 64 k-points, light settings) on 16 vCPUs, summing to 22 min.", "The learned potential PET-OMat, finite-difference Hessian to precondition DFT's relaxation, 7 runs: from 10 s (7 atoms) to 14 s (14 atoms) on 4 vCPUs (AMD EPYC), summing to 82 s.", "VASP, rVV10 relaxation, 7 runs (spin-polarised): from 5.1 min (7 atoms, 100 k-points, 4 steps) to 20 min (14 atoms, 36 k-points, 5 steps) on 16 vCPUs, summing to 84 min.", "VASP, rVV10 single point with band energies (14 atoms, 64 k-points, bands at 149 k-points, spin-polarised): 17 min on 16 vCPUs (AMD EPYC).", "Together these used 33 vCPU-hours."]}}